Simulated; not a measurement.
{"formula": "AlSnSbO6", "space_group": "P-31c", "property": "point defect", "of": {"defect": "Al vacancy"}, "method": {"name": "HSE06 supercell at one k-point, with the atoms held where r²SCAN left them after a search in PBEsol, and corrected for its size", "program": "VASP 6.6.1, with our DFT code for the band gap and the permittivities, and pydefect 0.10.1 for the correction", "known_error": "This sort of defect wasn't checked systematically, but donors' levels deeper than 0.1 eV were 0.3 eV from measured ones on average, and anion vacancies' 0.5 eV; it binds localised holes less deeply than our study in r²SCAN, by up to 2 eV in the widest gaps."}, "notes": ["Charges from +3 to −3 were calculated, in a supercell of 72 atoms whose images lie 10.0 Å apart. There, at one mean-value k-point, away from Γ, VASP relaxed 33 defect structures with PBEsol, and then, with r²SCAN, the best at each charge that the defect held. A relaxation stops, often at its first step in the second functional, once it is predicted to gain under 4 meV more in the first or 8 meV in the second, and that gain is counted. One that runs out of steps may have up to 50 meV left. The size correction (after Kumagai and Oba) uses a static permittivity of 10.7 to 12.3 by axis.", "VASP then ran HSE06 on seven of the defect's structures and on the perfect cell, with the atoms held. Those are the states that were stable in r²SCAN or might become so, and the hybrid hasn't tested any other charge. The valence-band top is the perfect cell's highest level, moved by r²SCAN's step from its k-point to the true top, and the gap of 3.6 eV is HSE06's by our DFT code. These values leave out spin–orbit coupling, which hardly changes the ground state's gap.", "At a charge of −1 or above, the vacancy's holes can bond the anions around it in many ways. So further starting structures brought those anions together, or moved one towards the empty site. The most promising new structures, if any, were also relaxed in r²SCAN, and count where it finds them clearly lower. A still lower one isn't ruled out.", "Each charge's spin was chosen at a k-point that splits degenerate levels, and in PBEsol unless another came close there, so a higher one may be the true one. Only the nearest neighbours are listed, so longer bonds may be left out.", "The remaining notes are on the crystal's structure and ground state.", "The gap in r²SCAN is typically 20 to 30% too narrow, by our tests."], "caution": "Some of these results are doubtful; see the notes after them.", "structure": {"cell": {"a": 4.997, "c": 8.867}, "sites": [["Al", "2c", "1/3", "2/3", 0.25], ["Sn", "2b", 0, 0, 0], ["Sb", "2d", "2/3", "1/3", 0.25], ["O", "12i", 0.0113, 0.3521, 0.1323]], "relaxed_in": "r²SCAN", "starting_structure": "a calculated one from the Alexandria database"}, "values": {"host_band_gap_eV": 3.56, "stable_charges": [2, 1, -1, -2, -3], "further_charges_may_be_stable": true, "transition_levels": [{"charges": "+2/+1", "above_valence_band_eV": 0.9, "below_conduction_band_eV": 2.66}, {"charges": "+1/-1", "above_valence_band_eV": 1.19, "below_conduction_band_eV": 2.37}, {"charges": "-1/-2", "above_valence_band_eV": 2.06, "below_conduction_band_eV": 1.5}, {"charges": "-2/-3", "above_valence_band_eV": 2.21, "below_conduction_band_eV": 1.35}]}, "ground_state": {"method": "r²SCAN", "program": "our DFT code", "energy_above_hull_meV_per_atom": 42, "magnetic_order": "none"}, "notes_on_the_results": {"notes": ["As the Fermi level rises through the gap, the defect's charge goes from +2 to +1, then −1, then −2, then −3. (+2/+1) lies 0.90 eV above the valence-band top and 2.66 eV below the conduction-band bottom. (+1/−1) lies 1.19 eV above the valence-band top and 2.37 eV below the conduction-band bottom. It takes more than one electron at once, but there the charge 0 lies 0.07 eV higher, so near that a negative U isn't shown. (−1/−2) lies 2.06 eV above the valence-band top and 1.50 eV below the conduction-band bottom. (−2/−3) lies 2.21 eV above the valence-band top and 1.35 eV below the conduction-band bottom.", "Counting from the valence-band top, the study from r²SCAN's energies, in the same gap, has (+2/+1) at 0.60 eV; (+1/0) at 1.33 eV; (0/−1) at 1.64 eV; (−1/−2) unsettled at 1.74 eV; (−2/−3) at 2.52 eV. That study's energy at a charge of −2 isn't plain r²SCAN's, whose self-interaction tends to spread a carrier. The trapped hole's energy is taken from its orbital, as calculated in the same structure without that carrier.", "At a charge of −3, its 6 nearest O (at first 1.90 Å away) move about 0.15 Å outwards. At a charge of −2, with one unpaired electron and 89% of the atoms' spin on two O, its 6 nearest O (at first 1.90 Å away) move about 0.1 Å outwards. At a charge of −1, its 6 nearest O (at first 1.90 Å away) move by up to 0.2 Å outwards and 0.2 Å inwards, and two O have formed a bond of 1.48 Å. At a charge of +1, with two unpaired electrons and 89% of the atoms' spin on four O, its 6 nearest O (at first 1.90 Å away) move by up to 0.1 Å outwards and 0.2 Å inwards, and two O have formed a bond of 1.49 Å. At a charge of +2, with one unpaired electron and 78% of the atoms' spin on three O, one O atom nearby moves 1.7 Å, and then has 2 O at 1.41 Å.", "At a charge of +2, HSE06 leaves a force of 1.8 eV/Å, net of any in the perfect cell, on an atom, so that state might gain up to some tenths of an eV by relaxing. With self-interaction taken out, the study in r²SCAN traps a hole 2.52 eV from the valence-band top, at a charge of −2. Methods can differ by half an eV or more on such a carrier, even on one structure.", "The charge −2 is stable by only 0.07 eV, which is within this method's error, so it may not be stable at all. In the study in r²SCAN, the last hole at a charge of +2 is bound hardly more deeply, if at all, than one that traps itself in the perfect crystal, which gains 0.66 eV with its self-interaction avoided. So it may belong or pass to the host, and that charge may not be stable. HSE06 often makes so wide a gap too narrow, by a few tenths of an eV or, in the widest, by over 2 eV, so levels may lie further from one edge or both than is given, and one just inside the true gap may be missed."]}, "run_times": {"this_property": ["Our DFT code, r²SCAN single point (18 atoms, 75 k-points): 11 s on 4 vCPUs (Intel Xeon).", "Our DFT code, HSE06 single point with band energies (18 atoms, 75 k-points, bands at 1 k-point): 76 s on 16 vCPUs (Intel Xeon).", "Our DFT code, r²SCAN single point with band energies (18 atoms, 144 k-points, bands at 4 k-points): 13 s on 4 vCPUs (Intel Xeon).", "Our DFT code, r²SCAN DFPT Γ-point phonons, permittivity and Born charges with their ground state (18 atoms, 75 k-points, further k-points of its own for the field's response): 55 s on 16 vCPUs (Intel Xeon).", "pydefect, finite-size charge corrections, 49 runs: 1 to 3 s each on 4 vCPUs, summing to 1.7 min.", "Its runs, timed or not, include those on the perfect crystal, and the semilocal search for the defect's structures."]}}